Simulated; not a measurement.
{"material": "amorphous SiO₂/largely crystalline HfO₂ with an oxide layer of 50% Hg and 50% Sc", "family": "dipole layers between amorphous silica and largely crystalline hafnia", "design": {"dopant": "Sc", "codopant": "Hg", "share": 50}, "added_cations_1e14_per_cm2": {"Hg": 3.63, "Sc": 3.63}, "method": "Learned potentials made this structure. NEP89 quenched the two films, and PET-MAD relaxed them, and then, with every mass set to 25 u, melted the middle of the stack at 5000 K, held it at 3200 K for 4.5 ps, cooled it to 1400 K in 9 ps and then to 100 K, and relaxed it. r²SCAN at 500 eV (PAW, Γ point, dipole correction) then relaxed it for up to 12 steps, towards 0.12 eV/Å. Atoms tagged 0 stayed where the potentials put them, and those tagged 2 moved as one body. The undoped stacks' and crystalline oxides' values were calculated beforehand in the DFT code, with the same PAW files. A threshold shift is the vacuum step of a blank, which is the same stack with a layer of HfO₂, less this stack's.", "check_against_measurements": "This method missed its check: for six elements, differences between mean shifts were 0.32 V off, where 0.25 was allowed and predicting no change gives 0.44. That supports a large change's direction, and not its size. The other quantities are unchecked. No measured shift was compared for Hg. Measured with Sc alone, in other stacks: −0.05 V for a whole film of its oxide, with fixed charge taken out (Adachi et al., ECS Transactions 11(4), 157, 2007).", "limits": "There is no silicon channel, gate metal or fixed charge, and the layer was put at the interface by hand. The potentials have no explicit long-range electrostatics. PET-MAD's energies favour large dipoles more than r²SCAN's do, so it probably exaggerates differences between layers. The slab's free faces can set its gap. The melt's height is fixed by an assumed volume for each oxide, which the added thickness mostly repeats.", "note": "This is one small glass. Its step scatters from glass to glass by 0.6 to 1.2 V, depending on the layer, so only the mean of many is a prediction. A state's shares are as the DFT code divides it among the atoms, and another division would give other shares.", "zero_of_the_shifts": "The blank only adds HfO₂ to HfO₂, which should shift nothing, yet its vacuum step lies 0.26 ± 0.05 V from that of the stack with no layer, for an unknown cause. So the zero of these shifts is unsure by about that much, and those from the blank were mostly more negative than the measured ones.", "left_out_of_the_mean_because": "the gap was under 0.2 eV", "r2SCAN": {"vacuum_step_hafnia_less_silica_eV": -1.611, "slab_gap_eV": 0.019, "highest_filled_state_shares": {"O": 0.89, "Si": 0.01, "Hf": 0.03, "Hg": 0.07, "Sc": 0.01}, "lowest_empty_state_shares": {"O": 0.87, "Si": 0.0, "Hf": 0.02, "Hg": 0.09, "Sc": 0.01}, "threshold_shift_V": -0.049, "largest_force_left_eV_per_angstrom": 0.384, "dopants": {"Hg": {"effective_coordination_number": 1.88, "oxygen_bond_angstrom": 2.118, "share_of_its_oxygens_on_Si": 0.62, "share_of_its_oxygens_on_Hf": 0.12}, "Sc": {"effective_coordination_number": 4.4, "oxygen_bond_angstrom": 2.046, "share_of_its_oxygens_on_Si": 0.29, "share_of_its_oxygens_on_Hf": 0.57}}, "Si_O_Si_bridges": 41, "oxygens_on_one_Si": 14, "O_O_bonds": 0}, "structure_from_the_learned_potentials": {"cell_angstrom": [10.5, 10.5, 29.0], "elements": "O O O O O O Si O O O O Si O Si O O O O O O Si Si O O O Si O O Si Si O O Si O O O Si Si O O O Si O Si O Si O O O O O Si Si Si O O Si Si O Si O Si O Si O O O Si O O O Si O Hf Hf O O Hf O Hf Hf O O Hf O O Hf O O O O O Hf Hf Hf O O O O O O Hf O Hf O O O Hf O Hf O Hf Hf Hf O O Hf O O O O O O Hf O O O O O O O O Hf O O O Hf Hf O O Hf Hf O O O O O O O Hg O O O Hg Sc Sc Hg O Sc Sc O Hg", "tags": "011100101001001010101011100101000010110010110100011001110010010011011101122211221122222221111111222122221222111221111121211112221121122121222111111111111111111111", "positions_angstrom": [[5.513, 0.102, 5.584], [10.007, 0.792, 10.083], [9.99, 6.132, 12.238], [7.571, 7.076, 12.65], [1.048, 9.253, 6.347], [4.401, 6.578, 8.472], [4.328, 3.353, 9.718], [0.268, 1.223, 5.542], [5.998, 7.163, 10.586], [9.171, 1.807, 7.529], [7.974, 6.078, 5.414], [9.498, 4.348, 15.163], [6.774, 4.021, 6.393], [9.333, 6.546, 8.156], [5.334, 8.516, 12.863], [2.059, 8.61, 8.661], [1.815, 10.112, 10.869], [5.366, 3.629, 8.474], [9.587, 6.539, 9.743], [2.837, 3.448, 9.034], [5.011, 7.748, 9.449], [8.251, 4.642, 6.193], [4.286, 4.408, 10.971], [8.453, 5.095, 14.136], [0.118, 0.692, 12.642], [6.03, 10.327, 8.598], [4.247, 4.987, 6.43], [6.545, 10.452, 10.089], [10.263, 1.562, 8.681], [2.227, 8.67, 10.243], [8.074, 7.434, 7.601], [4.642, 2.486, 6.175], [9.298, 1.867, 5.908], [9.106, 3.44, 5.471], [3.886, 0.316, 13.856], [2.879, 0.58, 6.083], [6.015, 7.197, 12.235], [0.264, 6.272, 10.854], [4.71, 0.629, 8.057], [7.489, 8.835, 5.488], [4.744, 3.355, 13.464], [4.408, 0.924, 6.467], [1.314, 7.519, 10.926], [1.952, 4.237, 14.399], [7.22, 0.104, 7.544], [4.249, 4.625, 12.597], [5.75, 8.758, 8.361], [9.016, 5.047, 7.582], [2.831, 7.26, 6.526], [1.553, 2.252, 11.02], [6.205, 1.63, 15.316], [1.318, 0.357, 6.463], [1.547, 7.996, 7.253], [1.464, 3.478, 9.922], [1.927, 2.64, 14.203], [1.134, 4.939, 10.529], [7.268, 7.373, 6.168], [4.265, 6.544, 6.85], [9.364, 10.39, 15.169], [5.257, 3.793, 6.862], [1.049, 0.831, 8.0], [5.971, 3.606, 19.0], [5.643, 7.14, 6.208], [7.098, 10.354, 5.932], [4.724, 1.927, 10.325], [3.827, 8.445, 10.371], [0.276, 7.023, 7.536], [0.75, 0.821, 11.209], [5.219, 5.898, 12.833], [0.192, 3.093, 9.018], [8.124, 0.929, 5.27], [8.888, 6.504, 13.373], [2.613, 1.951, 19.386], [0.525, 1.886, 23.299], [0.526, 7.141, 23.297], [5.778, 3.039, 23.72], [2.955, 1.968, 16.562], [0.141, 8.8, 15.504], [9.28, 8.291, 23.722], [9.277, 9.726, 22.193], [0.572, 8.748, 19.029], [6.321, 2.136, 19.722], [2.271, 8.289, 23.723], [7.525, 7.142, 23.302], [7.525, 0.637, 21.712], [4.025, 0.637, 21.71], [2.276, 4.475, 22.2], [5.776, 8.29, 23.73], [9.276, 5.848, 23.671], [5.444, 4.697, 20.07], [6.978, 7.289, 17.58], [9.311, 1.988, 19.896], [2.581, 6.73, 16.626], [4.475, 1.107, 19.553], [5.544, 8.676, 17.991], [4.23, 7.897, 16.688], [7.529, 3.363, 21.906], [4.026, 5.888, 21.715], [0.529, 5.88, 21.718], [4.651, 2.953, 18.271], [0.527, 3.354, 21.908], [4.025, 7.139, 23.302], [5.773, 0.599, 23.667], [2.275, 9.724, 22.192], [7.223, 4.181, 18.212], [0.526, 8.604, 21.899], [2.278, 5.846, 23.672], [5.777, 4.479, 22.196], [4.195, 10.392, 18.023], [7.777, 0.538, 19.433], [3.657, 5.421, 17.915], [5.775, 9.727, 22.198], [9.28, 4.477, 22.199], [8.748, 6.697, 17.722], [2.354, 4.58, 20.062], [8.282, 1.671, 17.711], [0.732, 1.282, 19.707], [5.9, 10.118, 20.035], [2.274, 3.036, 23.728], [9.36, 2.734, 15.139], [4.026, 3.362, 21.911], [5.07, 7.665, 19.556], [2.018, 7.241, 19.684], [3.851, 6.219, 19.722], [0.586, 0.234, 18.045], [9.275, 0.596, 23.666], [4.027, 8.61, 21.913], [0.525, 0.63, 21.714], [7.086, 10.032, 17.688], [1.461, 10.364, 15.29], [7.525, 5.889, 21.718], [0.67, 3.188, 18.27], [0.674, 5.606, 19.556], [9.276, 3.038, 23.725], [5.774, 5.848, 23.67], [9.422, 4.628, 19.923], [7.526, 1.893, 23.295], [9.112, 3.359, 18.357], [7.525, 8.611, 21.911], [2.274, 0.594, 23.664], [4.025, 1.889, 23.296], [2.689, 3.545, 17.805], [1.896, 9.946, 20.085], [0.442, 4.803, 14.584], [2.7, 4.642, 15.803], [9.514, 7.521, 14.438], [2.736, 4.967, 13.145], [0.977, 5.886, 17.611], [1.639, 8.537, 17.259], [3.604, 8.295, 13.938], [9.394, 9.854, 19.989], [9.186, 4.89, 16.682], [9.777, 7.168, 19.407], [7.18, 2.564, 13.545], [4.167, 1.952, 14.878], [7.756, 0.66, 16.139], [7.331, 1.447, 11.255], [1.89, 7.558, 14.862], [2.363, 0.052, 17.071], [0.311, 1.305, 14.486], [9.635, 8.346, 17.168], [4.235, 0.948, 12.003]]}, "structure_after_r2SCAN": {"cell_angstrom": [10.5, 10.5, 29.0], "elements": "O O O O O O Si O O O O Si O Si O O O O O O Si Si O O O Si O O Si Si O O Si O O O Si Si O O O Si O Si O Si O O O O O Si Si Si O O Si Si O Si O Si O Si O O O Si O O O Si O Hf Hf O O Hf O Hf Hf O O Hf O O Hf O O O O O Hf Hf Hf O O O O O O Hf O Hf O O O Hf O Hf O Hf Hf Hf O O Hf O O O O O O Hf O O O O O O O O Hf O O O Hf Hf O O Hf Hf O O O O O O O Hg O O O Hg Sc Sc Hg O Sc Sc O Hg", "tags": "011100101001001010101011100101000010110010110100011001110010010011011101122211221122222221111111222122221222111221111121211112221121122121222111111111111111111111", "positions_angstrom": [[5.513, 0.102, 5.584], [10.031, 0.802, 10.105], [10.069, 6.053, 12.204], [7.749, 7.238, 12.586], [1.048, 9.253, 6.347], [4.401, 6.578, 8.472], [4.332, 3.366, 9.708], [0.268, 1.223, 5.542], [6.095, 7.208, 10.526], [9.171, 1.807, 7.529], [7.974, 6.078, 5.414], [9.793, 4.605, 15.162], [6.774, 4.021, 6.393], [9.333, 6.546, 8.156], [5.5, 8.603, 12.792], [2.059, 8.61, 8.661], [1.846, 10.112, 10.876], [5.366, 3.629, 8.474], [9.608, 6.534, 9.742], [2.837, 3.448, 9.034], [5.027, 7.745, 9.435], [8.251, 4.642, 6.193], [4.415, 4.441, 10.938], [8.71, 5.465, 14.298], [0.242, 0.75, 12.685], [6.03, 10.327, 8.598], [4.247, 4.987, 6.43], [6.536, 10.463, 10.1], [10.263, 1.562, 8.681], [2.252, 8.671, 10.235], [8.074, 7.434, 7.601], [4.642, 2.486, 6.175], [9.298, 1.867, 5.908], [9.106, 3.44, 5.471], [4.154, 0.521, 14.024], [2.879, 0.58, 6.083], [6.196, 7.286, 12.156], [0.316, 6.271, 10.813], [4.71, 0.629, 8.057], [7.489, 8.835, 5.488], [4.997, 3.466, 13.421], [4.408, 0.924, 6.467], [1.338, 7.528, 10.926], [2.242, 4.433, 14.416], [7.22, 0.104, 7.544], [4.468, 4.716, 12.544], [5.75, 8.758, 8.361], [9.016, 5.047, 7.582], [2.831, 7.26, 6.526], [1.58, 2.267, 11.016], [6.478, 1.79, 15.336], [1.318, 0.357, 6.463], [1.547, 7.996, 7.253], [1.465, 3.477, 9.908], [2.164, 2.826, 14.255], [1.196, 4.95, 10.495], [7.268, 7.373, 6.168], [4.265, 6.544, 6.85], [9.683, 10.567, 15.32], [5.257, 3.793, 6.862], [1.049, 0.831, 8.0], [6.362, 3.872, 18.983], [5.643, 7.14, 6.208], [7.098, 10.354, 5.932], [4.665, 1.924, 10.353], [3.85, 8.418, 10.385], [0.276, 7.023, 7.536], [0.793, 0.83, 11.205], [5.457, 5.972, 12.772], [0.183, 3.092, 9.027], [8.124, 0.929, 5.27], [9.093, 6.714, 13.296], [3.013, 2.308, 19.5], [0.957, 2.178, 23.318], [0.958, 7.432, 23.316], [6.21, 3.331, 23.739], [3.244, 2.152, 16.633], [0.362, 8.889, 15.424], [9.711, 8.582, 23.74], [9.708, 10.018, 22.212], [1.038, 9.056, 19.148], [6.723, 2.423, 19.728], [2.702, 8.58, 23.742], [7.957, 7.434, 23.321], [7.957, 0.928, 21.731], [4.457, 0.928, 21.729], [2.708, 4.767, 22.219], [6.208, 8.582, 23.748], [9.708, 6.14, 23.689], [5.867, 4.964, 20.072], [7.196, 7.491, 17.728], [9.704, 2.27, 19.916], [2.934, 6.943, 16.68], [4.832, 1.425, 19.594], [5.885, 9.019, 18.146], [4.438, 8.248, 16.924], [7.961, 3.654, 21.924], [4.457, 6.18, 21.734], [0.96, 6.171, 21.736], [5.034, 3.225, 18.262], [0.959, 3.645, 21.927], [4.457, 7.43, 23.32], [6.204, 0.89, 23.686], [2.706, 10.015, 22.211], [7.621, 4.493, 18.214], [0.957, 8.895, 21.918], [2.71, 6.138, 23.69], [6.209, 4.771, 22.215], [4.551, 10.699, 18.076], [8.177, 0.81, 19.485], [4.141, 5.675, 17.884], [6.207, 10.019, 22.216], [9.711, 4.769, 22.218], [8.895, 6.666, 17.923], [2.774, 4.886, 20.071], [8.602, 1.909, 17.713], [1.16, 1.566, 19.72], [6.289, 10.404, 20.052], [2.705, 3.327, 23.747], [9.608, 2.991, 15.015], [4.458, 3.653, 21.93], [5.51, 7.936, 19.694], [2.462, 7.516, 19.63], [4.31, 6.44, 19.712], [1.068, 0.423, 18.098], [9.706, 0.888, 23.684], [4.458, 8.902, 21.931], [0.957, 0.921, 21.732], [7.506, 10.218, 17.765], [1.732, 10.501, 15.252], [7.956, 6.181, 21.736], [1.041, 3.26, 18.259], [1.099, 5.927, 19.588], [9.708, 3.33, 23.744], [6.206, 6.14, 23.689], [9.782, 5.014, 19.716], [7.958, 2.184, 23.314], [9.54, 3.537, 18.317], [7.957, 8.902, 21.93], [2.706, 0.885, 23.683], [4.456, 2.18, 23.315], [3.031, 3.832, 17.822], [2.395, 10.247, 20.13], [0.755, 5.042, 14.625], [3.098, 4.82, 15.762], [9.867, 7.875, 14.056], [2.979, 5.102, 13.114], [1.568, 5.79, 17.679], [1.744, 8.644, 17.254], [3.788, 8.306, 13.798], [9.84, 10.145, 20.014], [9.594, 5.038, 16.728], [10.231, 7.479, 19.254], [7.548, 2.63, 13.531], [4.459, 2.237, 14.966], [8.052, 0.824, 16.192], [7.376, 1.408, 11.268], [2.192, 7.698, 14.89], [2.747, 0.167, 16.982], [0.583, 1.478, 14.463], [9.72, 8.034, 16.807], [4.25, 1.099, 12.113]]}, "run_times": ["melt and quench of 2 cells with the learned potential PET-MAD, 64 runs (162 atoms): 2,800 to 8,957 s each on 4 vCPUs (AMD EPYC, Intel Xeon).", "r²SCAN relaxation, 122 runs (162 atoms): 133 to 1,452 s each on 16 vCPUs (AMD EPYC, Intel Xeon).", "HSE06 single point, 2 runs (162 atoms): 422 to 810 s each on 16 vCPUs (AMD EPYC, Intel Xeon)."]}